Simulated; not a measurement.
{"formula": "YScZnAl", "space_group": "F-43m", "property": "vacancy", "of": {"defect": "Al vacancy", "charge": 0}, "method": {"name": "r²SCAN supercell, relaxed in a fixed cell", "program": "dft", "known_error": "In 25 pure metals the vacancy's energy was 0.3 eV from the measured one on average and up to 1.1 eV off; no alloy or metallic compound was checked, and of magnetic compounds only two oxides, whose O vacancies were 0.3 and 0.9 eV too high."}, "notes": ["It is in a supercell of 48 atoms that repeats every 9.8 Å.", "In the compound the chemical potential of Al is at most its element's, and wherever it is lower, the vacancy costs less by as much."], "values": {"formation_energy_with_its_atom_put_in_its_element_eV": 1.85, "the_same_with_no_atom_moved_eV": 2.01, "element_as": "fcc Al (space group Fm-3m)", "change_of_net_moment_muB": 0.0}, "structure": {"cell": {"a": 6.954}, "sites": [["Y", "4a", 0, 0, 0], ["Sc", "4b", 0.5, 0.5, 0.5], ["Zn", "4c", 0.25, 0.25, 0.25], ["Al", "4d", 0.75, 0.75, 0.75]], "relaxed_in": "r²SCAN", "starting_structure": "a calculated one from the Alexandria database"}, "ground_state": {"method": "r²SCAN", "program": "dft", "energy_above_hull_meV_per_atom": 24, "magnetic_order": "none"}, "notes_on_the_results": {"notes": ["Relaxing moves the nearest atoms: 4 Y by 0.19 Å inwards; 4 Sc by 0.03 Å outwards; 6 Zn by 0.03 Å outwards.", "A learned potential (PET-OMat) gave DFT its first guess, and found no other low minimum by pushing the atoms around this vacancy."]}, "run_times": {"this_property": ["The learned potential PET-OMat, relaxations of a supercell with a vacancy (47 atoms, 1 defect position): 21 s on 16 vCPUs (Intel Xeon).", "r²SCAN relaxation in a fixed cell, 2 runs (18 k-points, 4 steps): 30 s (48 atoms) and 31 s (47 atoms) on 16 vCPUs (AMD EPYC).", "r²SCAN single point, 4 runs (47 atoms): from 21 s (18 k-points) to 1.8 min (18 k-points, spin-polarised) on 16 vCPUs (AMD EPYC), summing to 5.0 min.", "r²SCAN single point, 2 runs (4 atoms): 3 s (6×6×6 k-mesh) and 5 s (12×12×12 k-mesh) on 4 vCPUs (AMD EPYC).", "Together these used 1.7 vCPU-hours.", "Its runs, timed or not, include those on the perfect crystal, but not any shared ones behind its element's energy."]}}